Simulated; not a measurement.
{"formula": "V4AuC2S", "space_group": "P-6m2", "property": "orbital make-up of the electronic states", "method": {"name": "r²SCAN, with Löwdin's projections of the states", "program": "our DFT code", "known_error": "In our tests on 61 crystals, our DFT code and VASP agreed within 0.05 eV on a centre and 1 point on a share nine times in ten, but another choice of orbitals often changes a share by 10 to 60% of itself, and typically moves a centre by 0.1 eV, or by 0.3 for an early metal's d and 0.7 for a metal's p."}, "notes": ["Our DFT code projects the states on free atoms' orbitals, made orthogonal by Löwdin's method, and our own script averages over energy, so counts and shares are approximate.", "A shell's centre is the mean energy of the middle 80% of its filled states, over all its element's atoms, and its marks are the means around their 10% and 90% points. Its count includes its share of the bonds, so a formally empty shell has one too.", "Energies are from the Fermi level, and states are counted down to −12 eV, or −17 for V 3d, C 2p and S 3p. A shell may have gaps between its marks, so its centre is a mean and needn't be a level. Weight in a distant band can pull a mark far out, and the centre too.", "Densities of states are of both spins, and are converged to about 5%, except beside narrow peaks and in dips. Those at the Fermi level are averaged over about 0.1 eV, so beside a steep edge they take in its tail.", "The rest of the states lies in shells that aren't named, such as most elements' outer s, or in no orbital, as between the atoms. Most metals' empty p shells aren't projected on, so their neighbours' counts and shares take in part of that weight.", "These states are calculated without spin–orbit coupling, which would split Au 5d."], "structure": {"cell": {"a": 3.043, "c": 11.78}, "sites": [["V", "2g", 0, 0, 0.3611], ["V", "2h", "1/3", "2/3", 0.1862], ["Au", "1a", 0, 0, 0], ["C", "2i", "2/3", "1/3", 0.2678], ["S", "1d", "1/3", "2/3", 0.5]], "relaxed_in": "r²SCAN", "starting_structure": "a calculated one from the Open Quantum Materials Database"}, "values": {"filled_shells": {"V 3d": {"electrons_per_atom": 3.9, "centre_eV": -2.95, "lower_mark_eV": -7.2, "upper_mark_eV": -0.5}, "Au 5d": {"electrons_per_atom": 9.6, "centre_eV": -4.71, "lower_mark_eV": -6.0, "upper_mark_eV": -2.9}, "C 2p": {"electrons_per_atom": 3.3, "centre_eV": -4.69, "lower_mark_eV": -6.4, "upper_mark_eV": -3.5}, "S 3p": {"electrons_per_atom": 4.5, "centre_eV": -5.93, "lower_mark_eV": -8.1, "upper_mark_eV": -3.2}}, "states_at_the_fermi_level_per_eV_per_atom": 0.73, "mean_states_per_eV_per_atom_in_ranges_from_the_fermi_level": {"−1.5 to 0 eV": 0.53, "−0.3 to 0 eV": 0.57, "0 to 0.3 eV": 0.69, "0 to 1.5 eV": 1.12}, "shares_at_the_fermi_level_percent": {"V 3d": 83, "Au 5d": 5, "C 2p": 2, "S 3p": 2, "the rest": 8}, "states_at_the_fermi_level_per_eV_per_atom_of_its_element": {"V 3d": 1.21, "Au 5d": 0.29, "C 2p": 0.072, "S 3p": 0.11}}, "ground_state": {"method": "r²SCAN", "program": "our DFT code", "energy_above_hull_meV_per_atom": 87, "magnetic_order": "none"}, "notes_on_the_results": {"notes": ["Within 1.5 eV of the Fermi level the density of states, per eV and atom and averaged over about 0.1 eV, is highest (1.71) at +1.10 eV. Within 1.5 eV of the Fermi level it is lowest (0.30) at −1.30 eV."]}, "run_times": {"this_property": ["Our DFT code, r²SCAN single point with density of states (8 atoms, 507 k-points, 3,750-point k-mesh for the density of states): 46 s on 4 vCPUs (AMD EPYC)."]}}